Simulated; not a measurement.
{"formula": "PbZr2O2", "space_group": "I4/mmm", "property": "Bader charges", "method": {"name": "r²SCAN, with Bader's analysis of the density", "program": "our DFT code", "known_error": "In our tests on over 100 crystals, our DFT code's and VASP's mean charges of an element differed by 0.01 e in the median, and by about 0.3 e at most, in perchlorates, where our DFT code's match a calculation with all the electrons."}, "notes": ["A Bader charge is not an oxidation state: in a salt it's usually smaller, and in an alloy it also counts how the atoms share the space.", "Our own script averages the atoms' charges, and gives any maximum of the density on a bond between two like atoms of a non-metal or metalloid to those atoms.", "Electrons between the atoms, as in an electride, count as an atom's unless the density has a maximum there.", "The values leave out spin–orbit coupling."], "structure": {"cell": {"a": 3.691, "c": 11.971}, "sites": [["Pb", "2a", 0, 0, 0], ["Zr", "4e", 0, 0, 0.3458], ["O", "4d", 0, 0.5, 0.25]], "relaxed_in": "r²SCAN", "starting_structure": "a calculated one from the Alexandria database"}, "values": {"mean_charges_e": {"Pb": -1.32, "Zr": 2.04, "O": -1.37}, "mean_basin_volumes_Å3": {"Pb": 32.3, "Zr": 13.4, "O": 11.2}}, "ground_state": {"method": "r²SCAN", "program": "our DFT code", "energy_above_hull_meV_per_atom": 106, "magnetic_order": "none"}, "run_times": {"this_property": ["Our DFT code, r²SCAN single point with Bader charges (5 atoms, 1,125 k-points): 12 s on 4 vCPUs (AMD EPYC)."]}}